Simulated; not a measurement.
{"formula": "Ag2PdO2", "space_group": "Immm", "property": "relaxed structure and ground state", "method": {"name": "RPBE", "program": "dft", "in_general": "The crystal is relaxed with density functional theory in a plane-wave PAW code, using RPBE, a GGA functional, with spin. DFT starts from a learned potential's guess (PET-MAD or PET-OMat) where that lies near the starting structure, and from the starting structure too where the guess goes far. A few collinear magnetic orders are tried wherever a moment survives, and the relaxation keeps the starting symmetry unless such an order lowers it. All this is at 0 K, for perfectly ordered crystals, without zero-point energy, spin–orbit coupling, a Hubbard U or long-range dispersion forces."}, "values": {"volume_Å3_per_atom": 15.2, "density_g_per_cm3": 7.74, "formation_energy_eV_per_atom": -0.117, "band_gap_eV": 0.0, "magnetic_order": "none"}, "structure": {"cell": {"a": 3.089, "b": 4.586, "c": 10.73}, "sites": [["Ag", "4i", 0, 0, 0.3622], ["Pd", "2a", 0, 0, 0], ["O", "4j", 0.5, 0, 0.1292]], "relaxed_in": "RPBE", "starting_structure": "a measured one from the Crystallography Open Database", "before_relaxation": {"space_group": "Immm", "cell": {"a": 3.008, "b": 4.555, "c": 9.898}, "sites": [["Ag", "4i", 0, 0, 0.3576], ["Pd", "2a", 0, 0, 0], ["O", "4j", 0.5, 0, 0.1373]]}}, "measured": ["Measured at an unlisted temperature: a = 3.008 Å, b = 4.555 Å and c = 9.898 Å (Schreyer and Jansen, Solid State Sciences, 2001; COD 1509691). The relaxed volume is 12.1% larger. In the measured cell, the relaxed fractional coordinates put every atom within 0.08 Å of its measured place."], "notes_on_the_results": {"notes": ["Relaxed Ag₂PdO₂: space group Immm, 5 atoms in the primitive cell, 15.20 Å³ per atom, 7.74 g/cm³", "Neighbours: Ag has 4 O (2 at 2.29 and 2 at 2.94 Å, the nearest two 175° apart), 3 Ag (1 at 2.96 and 2 at 3.09 Å) and 4 Pd at 3.13 Å. Pd has 4 O at 2.08 Å, 2 Pd at 3.09 Å and 8 Ag at 3.13 Å. O has 2 Pd at 2.08 Å (96° apart) and 4 Ag (2 at 2.29 and 2 at 2.94 Å).", "The strongest bonds, judged by their lengths, form layers, and the shortest contact between those is Ag–O at 2.94 Å. The longer bonds between the layers would make it count as three-dimensional if all were about 0.1 Å shorter, so calling it layered says little about how firmly the layers hold.", "Formation energy: −0.117 eV per atom, from fcc Ag (space group Fm-3m), fcc Pd (space group Fm-3m, ferromagnetic in RPBE, unlike the real metal) and O₂ molecules.", "Magnetism: no moments. No lower state came from starting with parallel spins.", "Band gap (RPBE): none, as the valence and conduction bands overlap, by at least 0.08 eV. The density of states at the Fermi level, averaged over about 0.1 eV, is 0.05 per eV per atom."]}, "run_times": {"this_calculation": ["RPBE single point, 4 runs (5 atoms): from 2 s (480 k-points, light settings) to 7 s (480 k-points, spin-polarised, light settings) on 4 vCPUs (AMD EPYC), summing to 17 s.", "RPBE relaxation, 2 runs (5 atoms): 12 s (480 k-points, 4 steps) and 26 s (320 k-points, 12 steps) on 4 vCPUs (AMD EPYC).", "RPBE relaxation (5 atoms, 1,296 k-points, 2 steps): 6 s on 16 vCPUs (Intel Xeon).", "RPBE single point with band energies, 2 runs (5 atoms, 588 k-points): 3 s (bands at 8 k-points) and 10 s (bands at 478 k-points) on 4 vCPUs (AMD EPYC).", "RPBE single point with band energies (5 atoms, 588 k-points, bands at 1,513 k-points): 9 s on 16 vCPUs (AMD EPYC).", "Together these used 8.5 vCPU-minutes."]}}